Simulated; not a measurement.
{"formula": "MoO3", "space_group": "Cmcm", "property": "one free layer's structure and bands, and the energy to peel it off the crystal", "method": {"name": "r²SCAN+rVV10, with HSE06 for the gap that is marked so", "program": "dft", "known_error": "In our tests its exfoliation energies lay within the wide scatter of measurements for three crystals and 35% under the one measurement for a fourth, the gaps of 11 monolayers were on average a fifth narrower than tunnelling spectra give on a substrate (which itself narrows them), and the ionisation energies of three dichalcogenides were within 0.15 eV of the usual values on a substrate, so that with the narrow gaps their affinities came out 0.4 to 0.6 eV too large, while wide-gap BN's ionisation energy was 1.5 eV too small. Those tests were all without HSE06."}, "notes": ["The layer's values leave out spin–orbit coupling.", "The shortest contact between the crystal's layers is O–O.", "The layer was relaxed with about 14 Å of vacuum between its images, keeping its symmetry, and wasn't tested for distortions or unstable vibrations. Its cell is converged to about 0.3% by its stress, with any steps made between relaxations in fixed cells.", "The space group and the ground state are the bulk crystal's, as are the sizes of the errors in the later notes, though their warnings about the method hold for the layer too."], "caution": "Some of these results are doubtful; see the notes after them.", "values": {"exfoliation_energy_meV_per_Å2": 23.3, "exfoliation_energy_meV_per_atom": 41, "layer_band_gap_eV": 0.36, "layer_gap_is_direct": false, "layer_least_direct_gap_eV": 1.28, "layer_valence_top_at": "S", "layer_conduction_bottom_at": "Γ", "layer_band_gap_hse06_eV": 1.12, "layer_ionisation_energy_eV": 8.36, "layer_electron_affinity_eV": 8.01, "layer_magnetic_order": "none", "layer_thickness_between_outermost_nuclei_Å": 6.34, "layer_strain_when_freed_percent": {"least": -0.4, "greatest": -0.1}, "layer_spacing_in_the_crystal_Å": 7.04, "shortest_contact_between_layers_Å": 2.74}, "structure": {"free_layer": {"layer_group_in_its_standard_setting": "pmma", "cell": {"a": 3.708, "b": 3.739, "gamma": 90.0}, "columns": ["element", "x", "y", "height_Å"], "atoms": [["Mo", 0.75, 0.0, -1.51], ["Mo", 0.25, 0.0, 1.51], ["O", 0.75, 0.0, -3.171], ["O", 0.75, 0.5, -1.204], ["O", 0.25, 0.0, -0.981], ["O", 0.75, 0.0, 0.981], ["O", 0.25, 0.5, 1.204], ["O", 0.25, 0.0, 3.171]], "relaxed_in": "r²SCAN+rVV10"}, "bulk_crystal": {"cell": {"a": 3.744, "b": 14.083, "c": 3.725}, "sites": [["Mo", "4c", 0, 0.1058, 0.25], ["O", "4c", 0, 0.2239, 0.25], ["O", "4c", 0, 0.5847, 0.25], ["O", "4c", 0, 0.931, 0.25]], "relaxed_in": "r²SCAN+rVV10", "starting_structure": "a calculated one from the Materials Project"}}, "ground_state": {"method": "r²SCAN+rVV10", "program": "dft", "energy_above_hull_meV_per_atom": 47, "magnetic_order": "none"}, "notes_on_the_results": {"notes": ["Where the edges lie is less sure than the gap, since other valleys may come close.", "In HSE06, by the DFT code, at the same positions and without spin–orbit coupling, the layer's gap is 1.12 eV, indirect by 0.86 eV. The crystal's gap in HSE06 is 1.10 eV.", "The remaining notes are on the crystal's structure and ground state.", "The crystal lies 47 meV per atom above another structure of this formula, in space group P2_1/c.", "In r²SCAN+rVV10, a gap as narrow as this crystal's is often half the real one, or less."]}, "run_times": {"this_property": ["r²SCAN+rVV10 single point, 5 runs (8 atoms): from 8 s (81 k-points, cell with vacuum) to 12 s (486 k-points) on 4 vCPUs (AMD EPYC), summing to 46 s.", "r²SCAN+rVV10 relaxation in a fixed cell, 4 runs (8 atoms, 81 k-points, cell with vacuum): from 7 s (3 steps) to 26 s (7 steps) on 16 vCPUs, summing to 79 s.", "r²SCAN+rVV10 single point with band energies (8 atoms, 81 k-points, bands at 112 k-points, cell with vacuum): 5 s on 16 vCPUs (AMD EPYC).", "r²SCAN+rVV10 single point with band energies, 5 runs (8 atoms, 81 k-points, cell with vacuum): from 7 s to 15 s (both of those: bands at 7 k-points) on 4 vCPUs, summing to 57 s.", "HSE06 single point with band energies, 2 runs (8 atoms, bands at 2 k-points): 29 s (189 k-points) and 95 s (50 k-points) on 16 vCPUs (AMD EPYC).", "Together these used 62 vCPU-minutes."]}}